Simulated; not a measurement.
{"formula": "SbP5", "space_group": "Cm", "property": "Pockels effect", "method": {"name": "r²SCAN perturbation theory for χ⁽²⁾, the Raman tensors and the Born charges, and r²SCAN+rVV10 finite displacements for the vibrations at Γ, in a clamped cell at 0 K and at low optical frequency", "program": "The DFT code, with our own scripts for combining those by Veithen, Gonze and Ghosez's formula", "known_error": "In our tests on three crystals whose gaps in r²SCAN are under 1.5 eV, CdSe's r was 0.9 times the measured one, GaAs's 1.4 times, and CuCl's had the wrong sign."}, "notes": ["r is in Voigt's notation, with x along a, y along b and z normal to both. Symmetry gives the entries that aren't listed, and all change sign in the inverted crystal.", "Each largest value is over all polarisations of the light and directions of the field. The field's sense, which isn't given, is the one that makes r positive, and its parts' signs follow that.", "A field E changes the refractive index n by −n³rE/2.", "The electrons' and the ions' parts are given for the six largest entries only.", "The values leave out spin–orbit coupling.", "The remaining notes are on the crystal's structure and ground state.", "Without spin–orbit coupling, a narrow gap in r²SCAN+rVV10 of a compound of Sb, Te, Hg or Tl can be too wide as well as too narrow."], "structure": {"cell": {"a": 14.8, "b": 3.424, "c": 6.006, "beta": 113.41}, "sites": [["Sb", "2a", 0, 0, 0], ["P", "2a", 0.0287, 0, 0.5974], ["P", "2a", 0.32, 0, 0.1158], ["P", "2a", 0.3652, 0, 0.8025], ["P", "2a", 0.633, 0, 0.6382], ["P", "2a", 0.7139, 0, 0.0394]], "relaxed_in": "r²SCAN+rVV10", "starting_structure": "a calculated one from the Alexandria database"}, "values": {"largest_r_pm_per_V": 19.6, "largest_n3r_pm_per_V": 736, "largest_n3r_over_the_permittivity_along_the_field_pm_per_V": 61.3, "of_the_largest_r": {"light_polarised": "at θ = 9° from z and φ = 180° from x", "field": "at θ = 30° from z and φ = 180° from x", "electrons_part_pm_per_V": 19.5, "ions_part_pm_per_V": 0.14, "clamped_permittivity_along_the_field": 12.4, "vibrations_that_give_most": [{"frequency_cm-1": 101, "part_pm_per_V": 0.91, "kinetic_energy": "83% on P and 17% on Sb"}, {"frequency_cm-1": 158, "part_pm_per_V": -0.87, "kinetic_energy": "71% on P and 29% on Sb"}, {"frequency_cm-1": 62, "part_pm_per_V": -0.41, "kinetic_energy": "66% on P and 34% on Sb"}]}, "of_the_largest_n3r": {"light_polarised": "along c", "field": "at θ = 31° from z and φ = 180° from x", "refractive_index": 3.407, "r_pm_per_V": 18.6, "electrons_part_pm_per_V": 18.2, "ions_part_pm_per_V": 0.38, "vibrations_that_give_most": [{"frequency_cm-1": 101, "part_pm_per_V": 0.96, "kinetic_energy": "83% on P and 17% on Sb"}, {"frequency_cm-1": 158, "part_pm_per_V": -0.84, "kinetic_energy": "71% on P and 29% on Sb"}]}, "of_the_largest_n3r_over_the_permittivity": {"light_polarised": "along c", "field": "at θ = 16° from z and φ = 180° from x", "refractive_index": 3.407, "r_pm_per_V": 18.0, "electrons_part_pm_per_V": 18.8, "ions_part_pm_per_V": -0.84, "clamped_permittivity_along_the_field": 11.6, "vibrations_that_give_most": [{"frequency_cm-1": 62, "part_pm_per_V": -0.86, "kinetic_energy": "66% on P and 34% on Sb"}, {"frequency_cm-1": 158, "part_pm_per_V": -0.63, "kinetic_energy": "71% on P and 29% on Sb"}]}, "r_pm_per_V": {"r33": 16.8, "r31": -9.37, "r11": -4.26, "r53": -2.27, "r51": 1.45, "r13": 0.93, "r42": 0.75, "r62": 0.56, "r23": 0.33, "r21": 0.03}, "electrons_parts_pm_per_V": {"r33": 19.4, "r31": -4.64, "r11": -3.01, "r53": -2.14, "r51": 1.33, "r13": 1.15}, "ions_parts_pm_per_V": {"r33": -2.6, "r31": -4.73, "r11": -1.25, "r53": -0.13, "r51": 0.13, "r13": -0.22}, "refractive_indices_for_light_polarised": {"at θ = 21° from z and φ = 0° from x": 3.186, "along b": 3.529, "at θ = 69° from z and φ = 180° from x": 3.687}}, "ground_state": {"method": "r²SCAN+rVV10", "program": "dft", "energy_above_hull_meV_per_atom": 100, "magnetic_order": "none"}, "notes_on_the_results": {"notes": ["The electrons' response keeps r²SCAN's own gap, which is about 0.7 eV on its k-mesh, though a mesh can miss the band edges. The cell is clamped, as above its acoustic resonances, so the part that a piezoelectric strain adds is left out."]}, "run_times": {"this_property": ["r²SCAN DFPT Raman tensors and χ⁽²⁾ with their ground state (6 atoms, 196 k-points, 3,240-point k-mesh for the density and further k-points of its own for the field's response): 9.1 min on 16 vCPUs (Intel Xeon).", "r²SCAN+rVV10 finite-difference Γ-point phonons with their ground state (6 atoms, 200 k-points): 31 s on 16 vCPUs (AMD EPYC).", "r²SCAN DFPT permittivity and Born charges with their ground state (6 atoms, 200 k-points, 720-point k-mesh for the density and further k-points of its own for the field's response): 58 s on 16 vCPUs (AMD EPYC).", "Together these used 2.8 vCPU-hours."]}}